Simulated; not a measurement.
{"formula": "LaMgNi4", "space_group": "F-43m", "property": "orbital make-up of the electronic states", "method": {"name": "r²SCAN, with Löwdin's projections of the states", "program": "our DFT code", "known_error": "In our tests on 61 crystals, our DFT code and VASP agreed within 0.05 eV on a centre and 1 point on a share nine times in ten, but another choice of orbitals often changes a share by 10 to 60% of itself, and typically moves a centre by 0.1 eV, or by 0.3 for an early metal's d and 0.7 for a metal's p."}, "notes": ["Our DFT code projects the states on free atoms' orbitals, made orthogonal by Löwdin's method, and our own script averages over energy, so counts and shares are approximate.", "A shell's centre is the mean energy of the middle 80% of its filled states, over all its element's atoms, and its marks are the means around their 10% and 90% points. Its count includes its share of the bonds, so a formally empty shell has one too.", "Energies are from the Fermi level, and states are counted down to −12 eV, or −17 for La 5d. A shell may have gaps between its marks, so its centre is a mean and needn't be a level. Weight in a distant band can pull a mark far out, and the centre too.", "Densities of states are of both spins, and are converged to about 5%, except beside narrow peaks and in dips. Those at the Fermi level are averaged over about 0.1 eV, so beside a steep edge they take in its tail.", "The rest of the states lies in shells that aren't named, such as most elements' outer s, or in no orbital, as between the atoms. Most metals' empty p shells aren't projected on, so their neighbours' counts and shares take in part of that weight.", "The d shell of La is wide enough to take in part of the neighbours' states, so its weight in the filled states and at the Fermi level can be too high.", "The f shell of La is empty in the free atom, so its count is mixed in from other states, and its weight in the filled states and at the Fermi level depends much on the projection."], "caution": "The crystal's structure or ground state is in some doubt; see the notes after the results.", "structure": {"cell": {"a": 7.08}, "sites": [["La", "4a", 0, 0, 0], ["Mg", "4c", 0.25, 0.25, 0.25], ["Ni", "16e", 0.6231, 0.6231, 0.6231]], "relaxed_in": "r²SCAN", "starting_structure": "a calculated one from the Materials Project"}, "values": {"filled_shells": {"La 5d": {"electrons_per_atom": 3.1, "centre_eV": -2.61, "lower_mark_eV": -4.4, "upper_mark_eV": -0.7}, "La 4f": {"electrons_per_atom": 0.3, "centre_eV": -1.67, "lower_mark_eV": -3.0, "upper_mark_eV": -0.4}, "Ni 3d": {"electrons_per_atom": 8.9, "centre_eV": -1.66, "lower_mark_eV": -3.0, "upper_mark_eV": -0.6}}, "states_at_the_fermi_level_per_eV_per_atom": 0.63, "mean_states_per_eV_per_atom_in_ranges_from_the_fermi_level": {"−1.5 to 0 eV": 2.01, "−0.3 to 0 eV": 1.09, "0 to 0.3 eV": 0.46, "0 to 1.5 eV": 0.51}, "shares_at_the_fermi_level_percent": {"Ni 3d": 74, "La 5d": 7, "La 4f": 2, "the rest": 17}, "states_at_the_fermi_level_per_eV_per_atom_of_its_element": {"La 5d": 0.28, "La 4f": 0.063, "Ni 3d": 0.7}}, "ground_state": {"method": "r²SCAN", "program": "our DFT code", "energy_above_hull_meV_per_atom": 0, "magnetic_order": "ferromagnetic", "kind_of_order_is_decided_in_this_method": false}, "notes_on_the_results": {"notes": ["Within 1.5 eV of the Fermi level the density of states, per eV and atom and averaged over about 0.1 eV, is highest (3.33) at −1.00 eV. It stays above half of that from −2.63 to −0.68 eV. Within 1.5 eV of the Fermi level it is lowest (0.34) at +0.45 eV.", "The remaining notes are on the crystal's structure and ground state.", "The magnetic order is undecided, since the lowest states are too close to rank with confidence. DFT often gives a metal weak moments that the real one lacks, so this one's may not be real."]}, "run_times": {"this_property": ["Our DFT code, r²SCAN single point with density of states (6 atoms, 9×9×9 k-mesh, 16×16×16 k-mesh for the density of states, spin-polarised): 38 s on 4 vCPUs (AMD EPYC)."]}}